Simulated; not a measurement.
{"formula": "Bi4Po2O9Br2", "space_group": "P4mm", "property": "Bader charges", "method": {"name": "r²SCAN+rVV10, with Bader's analysis of the density", "program": "our DFT code", "known_error": "In our tests on over 100 crystals, our DFT code's and VASP's mean charges of an element differed by 0.01 e in the median, and by about 0.3 e at most, in perchlorates, where our DFT code's match a calculation with all the electrons."}, "notes": ["Sites are numbered by element in the order of the structure's list, and are given only where an element's atoms differ by 0.05 e or more.", "A Bader charge is not an oxidation state: in a salt it's usually smaller, and in an alloy it also counts how the atoms share the space.", "Our own script averages the atoms' charges, and gives any maximum of the density on a bond between two like atoms of a non-metal or metalloid to those atoms.", "The values leave out spin–orbit coupling.", "The remaining notes are on the crystal's structure and ground state.", "Nearly all the compounds of Po from which the hull is built are copies of like elements' compounds, so a missing competing phase is likelier than usual.", "Without spin–orbit coupling, the gap in r²SCAN+rVV10 of a compound of Pb, Bi or Po can be far wider than the real one, as it is in PbTe and Bi₂Te₃.", "With spin–orbit coupling a gap in r²SCAN+rVV10 is usually too narrow, so it needn't be nearer the real one than the gap without."], "structure": {"cell": {"a": 5.612, "c": 9.194}, "sites": [["Bi", "1a", 0, 0, 0], ["Bi", "1b", 0.5, 0.5, 0.0264], ["Bi", "2c", 0.5, 0, 0.7521], ["Po", "1a", 0, 0, 0.5045], ["Po", "1b", 0.5, 0.5, 0.4507], ["O", "1a", 0, 0, 0.7211], ["O", "4d", 0.261, 0.261, 0.9014], ["O", "4d", 0.2689, 0.2689, 0.5618], ["Br", "2c", 0.5, 0, 0.236]], "relaxed_in": "r²SCAN+rVV10", "starting_structure": "a guess, made by putting other elements into another crystal's structure, with its cell estimated from like compounds, by learned potentials and a fit to DFT's volumes"}, "values": {"mean_charges_e": {"Bi": 1.96, "Po": 2.33, "O": -1.23, "Br": -0.72}, "charges_of_unlike_sites_e": {"Bi1": 1.91, "Bi2": 1.86, "Bi3": 2.03, "Po1": 2.38, "Po2": 2.28, "O1": -1.19, "O2": -1.24, "O3": -1.22}, "mean_basin_volumes_Å3": {"Bi": 18.1, "Po": 18.5, "O": 12.6, "Br": 33.4}}, "ground_state": {"method": "r²SCAN+rVV10", "program": "our DFT code", "energy_above_hull_meV_per_atom": 27, "magnetic_order": "none"}, "run_times": {"this_property": ["Our DFT code, r²SCAN+rVV10 single point with Bader charges (17 atoms, 128 k-points): 64 s on 4 vCPUs (Intel Xeon)."]}}